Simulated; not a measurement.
{"formula": "VP2", "space_group": "C2/m", "property": "Bader charges", "method": {"name": "r²SCAN, with Bader's analysis of the density", "program": "our DFT code", "known_error": "In our tests on over 100 crystals, our DFT code's and VASP's mean charges of an element differed by 0.01 e in the median, and by about 0.3 e at most, in perchlorates, where our DFT code's match a calculation with all the electrons."}, "notes": ["Sites are numbered by element in the order of the structure's list, and are given only where an element's atoms differ by 0.05 e or more.", "A Bader charge is not an oxidation state: in a salt it's usually smaller, and in an alloy it also counts how the atoms share the space.", "Our own script averages the atoms' charges, and gives any maximum of the density on a bond between two like atoms of a non-metal or metalloid to those atoms.", "Electrons between the atoms, as in an electride, count as an atom's unless the density has a maximum there."], "structure": {"cell": {"a": 8.409, "b": 3.111, "c": 7.157, "beta": 119.19}, "sites": [["V", "4i", 0.1563, 0, 0.1983], ["P", "4i", 0.1428, 0, 0.5302], ["P", "4i", 0.3992, 0, 0.0967]], "relaxed_in": "r²SCAN", "starting_structure": "a calculated one from the Materials Project"}, "values": {"mean_charges_e": {"V": 1.23, "P": -0.61}, "charges_of_unlike_sites_e": {"P1": -0.46, "P2": -0.77}, "mean_basin_volumes_Å3": {"V": 8.7, "P": 16.1}}, "ground_state": {"method": "r²SCAN", "program": "our DFT code", "energy_above_hull_meV_per_atom": 0, "magnetic_order": "none"}, "run_times": {"this_property": ["Our DFT code, r²SCAN single point with Bader charges (6 atoms, 1,080 k-points): 10 s on 4 vCPUs (AMD EPYC)."]}}